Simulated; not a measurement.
{"formula": "GaMoSbO6", "space_group": "P4_2nm", "property": "relaxed structure and formation energy", "method": {"name": "r²SCAN", "program": "dft", "known_error": "On oxides and halides in our tests, it missed measured formation enthalpies by 0.07 eV per atom and volumes by 1% on average. Its competing phases and elements may have used any of our builds. Put on one zero, their energies agreed within 0.13 meV per atom in nine of ten, but about one magnetic run in fifty ended in another state."}, "notes": ["A learned potential took the relaxation's first steps, and DFT finished it. No distortion of lower symmetry was looked for, except any that an order of spins or orbitals brings, so the crystal may be unstable against one.", "The values with spin–orbit coupling rest on a further run, with no atom moved and the spins started along c. All the others leave it out.", "The hull is built from a list of measured and predicted phases of these elements, in the same method. Most of those were relaxed by a learned potential and then loosely by DFT, which in a few left the potential's cell as it was.", "In our tests the cohesive energies of 22 transition metals missed by 0.4 eV per atom on average, and a compound carries its elements' errors in proportion.", "A label such as O1 counts that element's sites, in the structure's order.", "Our list of phases has no other structure of this formula, so none was compared.", "Its gap is called direct or indirect in the zone of the magnetic cell, which is twice as large as the crystal's primitive cell and folds its bands.", "r²SCAN can choose the wrong magnetic order, or give one to a crystal that really has none."], "caution": "Some of these results are doubtful; see the notes after them.", "structure": {"cell": {"a": 4.621, "c": 9.297}, "sites": [["Ga", "2a", 0, 0, 0], ["Mo", "2a", 0, 0, 0.3324], ["Sb", "2a", 0, 0, 0.6658], ["O", "4c", 0.194, 0.194, 0.8331], ["O", "4c", 0.1958, 0.1958, 0.1629], ["O", "4c", 0.1976, 0.1976, 0.5016]], "relaxed_in": "r²SCAN", "before_relaxation": {"source": "a calculated one from the Alexandria database", "space_group": "P4_2nm", "cell": {"a": 4.692, "c": 9.431}, "sites": [["Ga", "2a", 0, 0, 0], ["Mo", "2a", 0, 0, 0.3319], ["Sb", "2a", 0, 0, 0.6652], ["O", "4c", 0.1921, 0.1921, 0.8325], ["O", "4c", 0.197, 0.197, 0.162], ["O", "4c", 0.1978, 0.1978, 0.5026]]}}, "values": {"formation_energy_eV_per_atom": -1.852, "energy_above_hull_meV_per_atom": 60, "cohesive_energy_eV_per_atom": 4.97, "band_gap_eV": 0.51, "gap_is_direct": false, "least_direct_gap_eV": 0.61, "density_g_per_cm3": 6.42, "volume_Å3_per_atom": 11.03, "magnetic_order": "antiferromagnetic", "kind_of_order_is_decided_in_this_method": true, "net_moment_μB_per_formula_unit": 0.0, "formation_energy_with_spin_orbit_eV_per_atom": -1.847, "band_gap_with_spin_orbit_eV": 0.51, "dimensions_of_bonding": 3, "is_polar": true, "nearest_neighbours_Å": {"Ga–O": 1.98, "Sb–O": 1.99, "Mo–O": 2.0}, "neighbours": {"Ga": "6 O (4 at 1.98 and 2 at 2.00 Å) [GaO₆ octahedron, angles 79 to 101°]", "Mo": "6 O (2 at 2.00 and 4 at 2.03 Å) [MoO₆ octahedron, angles 78 to 102°]", "Sb": "6 O (2 at 1.99, 2 at 2.00 and 2 at 2.01 Å) [SbO₆ octahedron, angles 78 to 101°]", "O1": "1 Mo at 2.00 Å, 1 Ga at 2.00 Å and 1 Sb at 2.01 Å", "O2": "1 Ga at 1.98 Å, 1 Sb at 1.99 Å and 1 Mo at 2.03 Å", "O3": "1 Ga at 1.98 Å, 1 Sb at 2.00 Å and 1 Mo at 2.03 Å"}, "shortest_distances_of_other_pairs_Å": {"Ga–Mo": 3.09, "Mo–Sb": 3.1, "Ga–Sb": 3.11}, "lowest_mixture_of_other_formulas": [{"formula": "MoSb2O6", "space_group": "P-1", "share_of_atoms": 0.375, "formation_energy_eV_per_atom": -1.727, "structure_is_from": "the Materials Project"}, {"formula": "Mo10Sb2O31", "space_group": "Pma2", "share_of_atoms": 0.299, "formation_energy_eV_per_atom": -2.034, "structure_is_from": "the Materials Project"}, {"formula": "Ga2O3", "space_group": "C2/m", "share_of_atoms": 0.243, "formation_energy_eV_per_atom": -2.087, "structure_is_from": "the Materials Project"}, {"formula": "GaSbO4", "space_group": "I4_1md", "share_of_atoms": 0.083, "formation_energy_eV_per_atom": -1.797, "structure_is_from": "OQMD"}], "energy_above_that_mixture_meV_per_atom": 60}, "notes_on_the_results": {"notes": ["Through its 6 O, Ga shares edges with 1 Mo and 1 Sb, and corners with 4 Mo and 4 Sb. Through its 6 O, Mo shares edges with 1 Ga and 1 Sb, and corners with 4 Ga and 4 Sb. Through its 6 O, Sb shares edges with 1 Ga and 1 Mo, and corners with 4 Ga and 4 Mo.", "The formation energy is relative to α-Ga, bcc Mo, rhombohedral Sb and O₂ molecules.", "In its magnetic order, a distortion strains the crystal by up to 0.6% and shifts atoms by up to 0.02 Å, which is averaged out in the structure that is given. Before that averaging, Mo has 6 O (3 at 2.00, 1 at 2.01 and 2 at 2.06 Å).", "Without a U, the gap in r²SCAN of a compound with moments on an open d shell can be several times too narrow."]}, "run_times": {"relaxation_and_ground_state": ["The learned potential PET-MAD, first guess at the structure, which DFT may not use (18 atoms): 12 s on 4 vCPUs (AMD EPYC).", "r²SCAN single point, 7 runs (18 atoms): from 14 s (100 k-points, light settings) to 32 s (192 k-points, spin-polarised) on 4 vCPUs (AMD EPYC), summing to 2.8 min.", "r²SCAN single point, 9 runs (spin-polarised): from 13 s (36 atoms, 75 k-points, light settings) to 34 s (36 atoms, 96 k-points) on 16 vCPUs (AMD EPYC), summing to 3.1 min.", "r²SCAN relaxation, 6 runs: from 8 s (18 atoms, 192 k-points, 2 steps) to 78 s (36 atoms, 60 k-points, spin-polarised, 10 steps) on 16 vCPUs (AMD EPYC), summing to 2.9 min.", "r²SCAN single point with band energies, 3 runs (36 atoms, spin-polarised): from 28 s (45 k-points, bands at 14 k-points) to 1.9 min (96 k-points, bands at 87 k-points) on 16 vCPUs (AMD EPYC), summing to 3.3 min.", "r²SCAN+SOC single point with band energies (36 atoms, 45 k-points, bands at 14 k-points): 5.8 min on 16 vCPUs (AMD EPYC).", "Together these used 4.2 vCPU-hours."]}}